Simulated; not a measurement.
{"formula": "BaBi2SnS6", "space_group": "R3", "property": "Bader charges", "method": {"name": "r²SCAN+rVV10, with Bader's analysis of the density", "program": "our DFT code", "known_error": "In our tests on over 100 crystals, our DFT code's and VASP's mean charges of an element differed by 0.01 e in the median, and by about 0.3 e at most, in perchlorates, where our DFT code's match a calculation with all the electrons."}, "notes": ["A Bader charge is not an oxidation state: in a salt it's usually smaller, and in an alloy it also counts how the atoms share the space.", "Our own script averages the atoms' charges, and gives any maximum of the density on a bond between two like atoms of a non-metal or metalloid to those atoms.", "The values leave out spin–orbit coupling.", "The remaining notes are on the crystal's structure and ground state.", "Without spin–orbit coupling, the gap in r²SCAN+rVV10 of a compound of Pb, Bi or Po can be far wider than the real one, as it is in PbTe and Bi₂Te₃.", "With spin–orbit coupling a gap in r²SCAN+rVV10 is usually too narrow, so it needn't be nearer the real one than the gap without."], "structure": {"cell": {"a": 7.082, "c": 18.831}, "sites": [["Ba", "3a", 0, 0, 0], ["Bi", "3a", 0, 0, 0.2113], ["Bi", "3a", 0, 0, 0.7272], ["Sn", "3a", 0, 0, 0.5274], ["S", "9b", 0.0311, 0.3449, 0.1231], ["S", "9b", 0.0894, 0.7219, 0.2843]], "relaxed_in": "r²SCAN+rVV10", "starting_structure": "a calculated one from the Alexandria database"}, "values": {"mean_charges_e": {"Ba": 1.52, "Bi": 1.38, "Sn": 1.71, "S": -1.0}, "mean_basin_volumes_Å3": {"Ba": 27.9, "Bi": 22.8, "Sn": 15.3, "S": 30.6}}, "ground_state": {"method": "r²SCAN+rVV10", "program": "our DFT code", "energy_above_hull_meV_per_atom": 112, "magnetic_order": "none"}, "run_times": {"this_property": ["Our DFT code, r²SCAN+rVV10 single point with Bader charges (10 atoms, 162 k-points): 47 s on 4 vCPUs (AMD EPYC)."]}}